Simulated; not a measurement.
{"formula": "MgIn2Se4", "space_group": "Fd-3m", "property": "electric field gradients and quadrupole couplings", "method": {"name": "r²SCAN+rVV10", "program": "dft", "known_error": "In our tests on 74 crystals, 83 quadrupole couplings of various elements lay typically 10% from the measured ones, and within 25% four times in five, though small ones can be far off."}, "notes": ["The gradients are for atoms at rest. Vzz is the tensor's principal value of largest size. A coupling is the size of eQVzz/h, for the isotope's tabulated quadrupole moment Q (Stone, IAEA, INDC(NDS)-0833, 2021).", "Spin–orbit coupling is left out, which can move the gradients at and beside In. In our tests it moved some heavy elements' by next to nothing, and Bi's in Bi₂Se₃ by over half.", "The remaining notes are on the crystal's structure and ground state.", "The gap in r²SCAN+rVV10 is typically 20 to 30% too narrow, by our tests."], "caution": "The crystal's structure or ground state is in some doubt; see the notes after the results.", "values": {"sites": {"Mg": {"Vzz_1e21_V_per_m2": 0.0}, "In": {"Vzz_1e21_V_per_m2": -0.65, "asymmetry": 0.0, "Vzz_axis": "along ⟨111⟩", "isotope": "115In", "quadrupole_coupling_size_MHz": 12.1, "highest_NQR_line_MHz": 2.02}, "Se": {"Vzz_1e21_V_per_m2": -0.87, "asymmetry": 0.0}}}, "structure": {"origin_choice": 2, "cell": {"a": 11.287}, "sites": [["Mg", "8a", 0.125, 0.125, 0.125], ["In", "16d", 0.5, 0.5, 0.5], ["Se", "32e", 0.257, 0.257, 0.257]], "relaxed_in": "r²SCAN+rVV10", "starting_structure": "a calculated one from the Alexandria database"}, "ground_state": {"method": "r²SCAN+rVV10", "program": "dft", "energy_above_hull_meV_per_atom": 10, "magnetic_order": "none"}, "notes_on_the_results": {"notes": ["Among the atoms of In, Vzz lies along 4 different directions.", "By Löwdin's projections, In's p orbital along the axis of Vzz holds 0.52 electrons, and the two across it 0.54 each on average. These counts move charge from anions to cations, so they compare only between sites with like neighbours, and to about 0.03 electron. In our tests an imbalance of under 0.2 electron followed the gradient poorly.", "The remaining notes are on the crystal's structure and ground state.", "The crystal lies 10 meV per atom above another structure of this formula, one from the Materials Project in space group P-1."]}, "run_times": {"this_property": ["r²SCAN+rVV10 single point with electric field gradients (14 atoms, 5×5×5 k-mesh): 23 s on 4 vCPUs (Intel Xeon).", "r²SCAN+rVV10 single point (14 atoms, 5×5×5 k-mesh): 32 s on 4 vCPUs (Intel Xeon).", "Together these used 3.7 vCPU-minutes."]}}